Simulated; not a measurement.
{"formula": "MgNiPdF6", "space_group": "P4_2nm", "property": "relaxed structure and formation energy", "method": {"name": "r²SCAN+U (U = 2.4 eV on Ni)", "program": "dft", "known_error": "On oxides and halides with a U in our tests, it missed measured formation enthalpies by 0.03 eV per atom and volumes by 1% on average. Its competing phases and elements may have used any of our builds. Put on one zero, their energies agreed within 0.13 meV per atom in nine of ten, but about one magnetic run in fifty ended in another state."}, "notes": ["A learned potential took the relaxation's first steps, and DFT finished it. No distortion of lower symmetry was looked for, except any that an order of spins or orbitals brings, so the crystal may be unstable against one.", "The hull is built from a list of measured and predicted phases of these elements, in the same method. Most of those were relaxed by a learned potential and then loosely by DFT, which in a few left the potential's cell as it was.", "The energies of the metals with a U, and of O₂, F₂ and Cl₂, each have a shift that is fitted to measured formation enthalpies.", "In our tests on fluorides of Cr and Co, the method favoured the metal's higher valence by about 0.2 eV per metal atom, which bears on the energy above the hull.", "A label such as F1 counts that element's sites, in the structure's order.", "Our list of phases has no other structure of this formula, so none was compared.", "r²SCAN+U can choose the wrong magnetic order, or give one to a crystal that really has none."], "caution": "Some of these results are doubtful; see the notes after them.", "structure": {"cell": {"a": 4.777, "c": 9.474}, "sites": [["Mg", "2a", 0, 0, 0], ["Ni", "2a", 0, 0, 0.3347], ["Pd", "2a", 0, 0, 0.6672], ["F", "4c", 0.1824, 0.1824, 0.1665], ["F", "4c", 0.2031, 0.2031, 0.8461], ["F", "4c", 0.2052, 0.2052, 0.4895]], "relaxed_in": "r²SCAN+U (U = 2.4 eV on Ni)", "before_relaxation": {"source": "a calculated one from the Alexandria database", "space_group": "P4_2nm", "cell": {"a": 4.834, "c": 9.621}, "sites": [["Mg", "2a", 0, 0, 0], ["Ni", "2a", 0, 0, 0.3345], ["Pd", "2a", 0, 0, 0.6675], ["F", "4c", 0.1817, 0.1817, 0.1659], ["F", "4c", 0.2025, 0.2025, 0.8468], ["F", "4c", 0.204, 0.204, 0.4893]]}}, "values": {"formation_energy_eV_per_atom": -2.508, "energy_above_hull_meV_per_atom": 20, "band_gap_eV": 2.19, "gap_is_direct": false, "least_direct_gap_eV": 2.24, "density_g_per_cm3": 4.66, "volume_Å3_per_atom": 12.01, "magnetic_order": "antiferromagnetic", "kind_of_order_is_decided_in_this_method": true, "net_moment_μB_per_formula_unit": 0.0, "dimensions_of_bonding": 3, "is_polar": true, "nearest_neighbours_Å": {"Mg–F": 1.99, "Ni–F": 2.01, "Pd–F": 2.15}, "neighbours": {"Mg": "6 F (2 at 1.99 and 4 at 2.00 Å) [MgF₆ octahedron, angles 76 to 99°]", "Ni": "6 F (2 at 2.01 and 4 at 2.02 Å) [NiF₆ octahedron, angles 75 to 99°]", "Pd": "6 F (2 at 2.15 and 4 at 2.18 Å) [PdF₆ octahedron, angles 78 to 102°]", "F1": "1 Mg at 2.00 Å, 1 Ni at 2.02 Å and 1 Pd at 2.15 Å", "F2": "1 Mg at 2.00 Å, 1 Ni at 2.01 Å and 1 Pd at 2.18 Å", "F3": "1 Mg at 1.99 Å, 1 Ni at 2.02 Å and 1 Pd at 2.18 Å"}, "shortest_distances_of_other_pairs_Å": {"Ni–Pd": 3.15, "Mg–Pd": 3.15, "Mg–Ni": 3.17}, "lowest_mixture_of_other_formulas": [{"formula": "MgF2", "space_group": "P4_2/mnm", "share_of_atoms": 0.333, "formation_energy_eV_per_atom": -3.849, "structure_is_from": "the Materials Project"}, {"formula": "NiF2", "space_group": "P4_2/mnm", "share_of_atoms": 0.333, "formation_energy_eV_per_atom": -2.309, "structure_is_from": "the Materials Project"}, {"formula": "PdF2", "space_group": "Pa-3", "share_of_atoms": 0.333, "formation_energy_eV_per_atom": -1.426, "structure_is_from": "the Materials Project"}], "energy_above_that_mixture_meV_per_atom": 20}, "notes_on_the_results": {"notes": ["Through its 6 F, Mg shares edges with 1 Ni and 1 Pd, and corners with 4 Ni and 4 Pd. Through its 6 F, Ni shares edges with 1 Mg and 1 Pd, and corners with 4 Mg and 4 Pd. Through its 6 F, Pd shares edges with 1 Mg and 1 Ni, and corners with 4 Mg and 4 Ni.", "The formation energy is relative to hcp Mg, Ni's fitted energy, fcc Pd (ferromagnetic in r²SCAN, unlike the real metal; the moments lower that metal by about 10 meV per Pd atom) and F₂'s fitted energy.", "The PdF₂ in the mixture lies 2 meV per atom below its usual form, which is in space group P4_2/mnm (COD 2310524).", "Occupations of the d shells' natural orbitals, out of 1 for each spin, with U = 2.4 eV on Ni: Ni, majority 1.00 × 5 and minority 1.00 × 3, 0.10 × 2.", "The band gap is indirect, from R to M. The least direct gap lies at R.", "The crystal has moments on Pd, which has no U, and in our tests on such compounds the gap in r²SCAN+U was typically a third of HSE06's."]}, "run_times": {"relaxation_and_ground_state": ["The learned potential PET-OMat, first guess at the structure, which DFT may not use (18 atoms): 7 s on 4 vCPUs (Intel Xeon).", "r²SCAN+U single point, 15 runs: from 16 s (18 atoms, 75 k-points, light settings) to 46 s (18 atoms, 192 k-points, spin-polarised) on 4 vCPUs (AMD EPYC), summing to 7.2 min.", "r²SCAN+U single point, 6 runs (spin-polarised): from 13 s (36 atoms, 32 k-points, light settings) to 21 s (18 atoms, 192 k-points) on 16 vCPUs (AMD EPYC), summing to 1.7 min.", "r²SCAN+U relaxation, 3 runs (18 atoms, 75 k-points, spin-polarised, 5 steps): 13 to 16 s each on 16 vCPUs (AMD EPYC), summing to 43 s.", "r²SCAN+U single point with band energies, 6 runs (18 atoms, 192 k-points, spin-polarised): from 17 s (bands at 26 k-points) to 36 s (bands at 67 k-points) on 16 vCPUs (AMD EPYC), summing to 2.5 min.", "Together these used 1.8 vCPU-hours."]}}